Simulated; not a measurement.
{"formula": "CrFeAl", "space_group": "I4mm", "property": "magnetic ordering temperature, exchange couplings and magnons", "method": {"name": "r²SCAN linear response, with a classical Monte Carlo", "program": "The DFT code and UppASD 6.0.2"}, "notes": ["The spins are turned slightly, with all the electrons free to relax, and the energy is mapped on E = −Σ J e·e over pairs of unit vectors, so a positive J favours parallel spins.", "The model leaves out anisotropy, which can hold a collinear order against a small gain.", "The Curie–Weiss temperature is much rougher than an ordering temperature, and can have the wrong sign where couplings compete.", "A coupling's neighbours are the number of such pairs that an atom of its first site has, on average.", "The remaining notes are on the crystal's structure and ground state.", "r²SCAN puts the magnetic metals Cr, Fe and Co too low in energy beside many of their compounds, so one that has been made can seem unstable, most of all where that element is among its competing phases.", "r²SCAN can give a metal moments that are too large, or that the real one lacks, and can choose the wrong order."], "caution": "Some of these results are doubtful; see the notes after them.", "values": {"neel_temperature_K": null, "mean_field_temperature_K": null, "curie_weiss_temperature_K": -2340, "model_keeps_the_order": false, "magnon_bandwidth_meV": null, "mean_spins_with_what_they_induce_μB": {"Cr": 2.59, "Fe": 1.58}, "chief_couplings": [{"pair": "Cr–Fe", "distance_Å": 2.49, "neighbours": 4, "spins": "half opposed", "J_meV": -61.8}, {"pair": "Cr–Fe", "distance_Å": 3.11, "neighbours": 1, "spins": "opposed", "J_meV": -4.1}, {"pair": "Cr–Fe", "distance_Å": 4.25, "neighbours": 4, "spins": "parallel", "J_meV": 11.0}, {"pair": "Cr–Fe", "distance_Å": 4.79, "neighbours": 8, "spins": "half opposed", "J_meV": -10.4}, {"pair": "Cr–Cr", "distance_Å": 2.89, "neighbours": 4, "spins": "opposed", "J_meV": -51.0}, {"pair": "Cr–Cr", "distance_Å": 4.09, "neighbours": 2, "spins": "parallel", "J_meV": -35.3}, {"pair": "Cr–Cr", "distance_Å": 4.09, "neighbours": 2, "spins": "parallel", "J_meV": -20.3}, {"pair": "Cr–Cr", "distance_Å": 4.97, "neighbours": 4, "spins": "opposed", "J_meV": -13.9}, {"pair": "Cr–Cr", "distance_Å": 4.97, "neighbours": 4, "spins": "parallel", "J_meV": -6.3}, {"pair": "Fe–Fe", "distance_Å": 2.89, "neighbours": 4, "spins": "opposed", "J_meV": -21.4}, {"pair": "Fe–Fe", "distance_Å": 4.09, "neighbours": 2, "spins": "parallel", "J_meV": -4.1}, {"pair": "Fe–Fe", "distance_Å": 4.09, "neighbours": 2, "spins": "parallel", "J_meV": -1.7}]}, "structure": {"cell": {"a": 2.891, "c": 9.066}, "sites": [["Cr", "2a", 0, 0, 0], ["Fe", "2a", 0, 0, 0.3431], ["Al", "2a", 0, 0, 0.6851]], "relaxed_in": "r²SCAN", "starting_structure": "a calculated one from the Alexandria database"}, "ground_state": {"method": "r²SCAN", "program": "dft", "energy_above_hull_meV_per_atom": 185, "magnetic_order": "antiferromagnetic"}, "notes_on_the_results": {"notes": ["The state that began with all its spins parallel has moments of quite other sizes, and lies 131 meV per spin above this order in r²SCAN, which is far less than in the model. So its spins don't follow the model, and none of these values can be relied on.", "In this calculation it is a metal.", "All of one atom's couplings add up to: Cr +199, Fe +117 meV. In such a sum each counts as positive where it favours this order. The model fades them out between 12 and 24 Å, and each sum is of the faded ones, though the chief couplings are given whole. Pairs that the crystal's symmetry relates have different couplings in this order, which no Heisenberg model on a rigid lattice would give. The couplings are therefore averaged, and then add up to: Cr +151, Fe +99.5 meV. In the model, parallel spins lie 343 meV per spin above this order, with the structure held.", "Cooled in UppASD, the model ends in a spiral or canted state, 26 meV per spin below this order. That gain is 29.0% of the cooled state's energy. In that state the Cr–Fe pairs at 2.49 Å that are parallel in this order have a mean cosine of −0.59, and the Cr–Cr pairs at 2.89 Å that are opposed in this order have a mean cosine of +0.34. That is for the averaged couplings. With those that were calculated, a small turn lowers this order's energy.", "In a classical Monte Carlo (UppASD) the cooled state orders at 363 K, against 697 K in mean field. Since that state isn't the collinear order that was calculated, neither of its temperatures is given as a value. Couplings from small turns may not hold so far from the calculated order, so they suggest only that turning some spins would lower it.", "The response is on a k-mesh of 1,296 points, with a smearing of 0.1 eV.", "A metal's distant couplings converge slowly. In our test on 142 metals of up to 16 atoms, by the force theorem, a k-mesh 1.5 times as fine, with the couplings faded out by 36 Å, changed the mean-field temperature by a median 1%. It changed those stiffnesses and magnon speeds that we would give as values by a median 3%, and one in ten by over 14%, and it reversed the order's stability against small turns in 9 of the metals.", "The remaining notes are on the crystal's structure and ground state.", "In its magnetic order, a distortion strains the crystal by up to 0.3%, which is averaged out in the structure that is given."]}, "run_times": {"this_property": ["r²SCAN single point (6 atoms, 200 k-points, spin-polarised, light settings): 8 s on 4 vCPUs (AMD EPYC).", "r²SCAN single point with exchange couplings (6 atoms, 1,296 k-points, spin-polarised): 19 min on 16 vCPUs (Intel Xeon).", "UppASD, classical Heisenberg Monte Carlo temperature scan with the model's ground state (4 spins and 6,130 couplings per cell, supercells of some thousands of spins): 13 min on 4 vCPUs (AMD EPYC).", "Together these used 6.0 vCPU-hours."]}}